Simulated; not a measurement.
{"formula": "Ti8Bi2Te", "space_group": "C2/m", "property": "orbital make-up of the electronic states", "method": {"name": "r²SCAN, with Löwdin's projections of the states", "program": "our DFT code", "known_error": "In our tests on 61 crystals, our DFT code and VASP agreed within 0.05 eV on a centre and 1 point on a share nine times in ten, but another choice of orbitals often changes a share by 10 to 60% of itself, and typically moves a centre by 0.1 eV, or by 0.3 for an early metal's d and 0.7 for a metal's p."}, "notes": ["Our DFT code projects the states on free atoms' orbitals, made orthogonal by Löwdin's method, and our own script averages over energy, so counts and shares are approximate.", "A shell's centre is the mean energy of the middle 80% of its filled states, over all its element's atoms, and its marks are the means around their 10% and 90% points. Its count includes its share of the bonds, so a formally empty shell has one too.", "Energies are from the Fermi level, and states are counted down to −17 eV. A shell may have gaps between its marks, so its centre is a mean and needn't be a level. Weight in a distant band can pull a mark far out, and the centre too.", "Densities of states are of both spins, and are converged to about 5%, except beside narrow peaks and in dips. Those at the Fermi level are averaged over about 0.1 eV, so beside a steep edge they take in its tail.", "The rest of the states lies in shells that aren't named, such as most elements' outer s, or in no orbital, as between the atoms. Most metals' empty p shells aren't projected on, so their neighbours' counts and shares take in part of that weight.", "These states are calculated without spin–orbit coupling, which would split Bi 6p and Te 5p.", "The remaining notes are on the crystal's structure and ground state.", "r²SCAN can give a metal moments that are too large, or that the real one lacks, and can choose the wrong order."], "caution": "The crystal's structure or ground state is in some doubt; see the notes after the results.", "values": {"filled_shells": {"Ti 3d": {"electrons_per_atom": 3.0, "centre_eV": -1.41, "lower_mark_eV": -4.0, "upper_mark_eV": -0.4}, "Bi 6s": {"electrons_per_atom": 1.6, "centre_eV": -12.08, "lower_mark_eV": -12.5, "upper_mark_eV": -9.6}, "Bi 6p": {"electrons_per_atom": 3.7, "centre_eV": -3.96, "lower_mark_eV": -5.8, "upper_mark_eV": -2.1}, "Te 5s": {"electrons_per_atom": 1.7, "centre_eV": -13.29, "lower_mark_eV": -13.7, "upper_mark_eV": -10.0}, "Te 5p": {"electrons_per_atom": 4.3, "centre_eV": -5.22, "lower_mark_eV": -6.4, "upper_mark_eV": -2.6}}, "states_at_the_fermi_level_per_eV_per_atom": 0.62, "mean_states_per_eV_per_atom_in_ranges_from_the_fermi_level": {"−1.5 to 0 eV": 1.08, "−0.3 to 0 eV": 0.73, "0 to 0.3 eV": 0.89, "0 to 1.5 eV": 1.12}, "shares_at_the_fermi_level_percent": {"Ti 3d": 89, "Bi 6p": 2, "Te 5p": 1, "the rest": 8}, "states_at_the_fermi_level_per_eV_per_atom_of_its_element": {"Ti 3d": 0.76, "Bi 6s": 0.016, "Bi 6p": 0.064, "Te 5s": 0.007, "Te 5p": 0.038}}, "structure": {"cell": {"a": 16.151, "b": 4.854, "c": 5.292, "beta": 94.7}, "sites": [["Ti", "4i", 0.0875, 0, 0.5297], ["Ti", "4i", 0.1715, 0, 0.1051], ["Ti", "4i", 0.2645, 0, 0.6596], ["Ti", "4i", 0.453, 0, 0.739], ["Bi", "4i", 0.3514, 0, 0.2068], ["Te", "2a", 0, 0, 0]], "relaxed_in": "r²SCAN", "starting_structure": "a calculated one from the Alexandria database"}, "ground_state": {"method": "r²SCAN", "program": "our DFT code", "energy_above_hull_meV_per_atom": 79, "magnetic_order": "ferrimagnetic"}, "notes_on_the_results": {"notes": ["Within 1.5 eV of the Fermi level the density of states, per eV and atom and averaged over about 0.1 eV, is highest (1.54) at −1.10 eV. It stays above half of that from −1.93 to −0.48 eV, which reaches beyond those 1.5 eV. Within 1.5 eV of the Fermi level it is lowest (0.62) at the Fermi level.", "The remaining notes are on the crystal's structure and ground state.", "In its magnetic order, a distortion shifts atoms by up to 0.03 Å, which is averaged out in the structure that is given."]}, "run_times": {"this_property": ["Our DFT code, r²SCAN single point with density of states (11 atoms, 448 k-points, 2,548-point k-mesh for the density of states, spin-polarised): 6.3 min on 16 vCPUs (AMD EPYC)."]}}